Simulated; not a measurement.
{"formula": "SiC", "space_group": "P6_3mc", "property": "phonon spectrum", "method": {"name": "harmonic phonons by finite displacements in r²SCAN", "program": "The DFT code for the forces and phonopy 4.13 for the dynamical matrices, with our own scripts for the force constants, their interpolation and the sums", "known_error": "In our tests of r²SCAN on insulators without moments, the highest optical frequency at Γ, without any longitudinal shift, was typically 1.3% from the measured one (91 crystals) and the entropy at 298 K 1.2% (62), with nine in ten within about 6 and 4%, but one soft polar mode was 30% too low. Those tests had phonopy's usual interpolation, and not this one, which hasn't been tested against measurement. It's least sure for the softest sound waves, which it can make too stiff or too soft, and so for the displacements, above all in layers, chains or molecules."}, "notes": ["The force constants are from frozen waves at 8 distinct wavevectors, on a superlattice that is at least 10 Å across.", "The LO–TO splitting is from Born charges and ε∞ found by perturbation theory with r²SCAN.", "The optical frequencies at Γ are without the shift of the longitudinal modes.", "The sums over the modes are given whether or not the crystal survives to each temperature, and leave out anharmonicity and thermal expansion.", "An instability between the calculated wavevectors could be missed, as could a weak one to a uniform strain.", "The Debye temperature is that of a Debye spectrum with the same mean frequency, and can lie far from the usual one, which rests on the sound waves.", "The remaining notes are on the crystal's structure and ground state.", "The gap in r²SCAN is typically 20 to 30% too narrow, by our tests."], "caution": "The crystal's structure or ground state is in some doubt; see the notes after the results.", "structure": {"cell": {"a": 3.078, "c": 40.289}, "sites": [["Si", "2a", 0, 0, 0], ["Si", "2a", 0, 0, 0.125], ["Si", "2a", 0, 0, 0.2501], ["Si", "2b", "1/3", "2/3", 0.0625], ["Si", "2b", "1/3", "2/3", 0.3125], ["Si", "2b", "1/3", "2/3", 0.4376], ["Si", "2b", "1/3", "2/3", 0.6876], ["Si", "2b", "1/3", "2/3", 0.8751], ["C", "2a", 0, 0, 0.0469], ["C", "2a", 0, 0, 0.1719], ["C", "2a", 0, 0, 0.297], ["C", "2b", "1/3", "2/3", 0.1095], ["C", "2b", "1/3", "2/3", 0.3594], ["C", "2b", "1/3", "2/3", 0.4844], ["C", "2b", "1/3", "2/3", 0.7346], ["C", "2b", "1/3", "2/3", 0.9221]], "relaxed_in": "r²SCAN", "starting_structure": "a calculated one from the Materials Project"}, "values": {"has_imaginary_modes": false, "highest_frequency_cm-1": 978, "optical_frequencies_at_gamma_cm-1": [60, 60, 60, 60, 110, 110, 115, 115, 116, 116, 162, 162, 166, 166, 203, 203, 205, 205, 217, 217, 232, 232, 236, 236, 254, 254, 256, 256, 267, 267, 268, 268, 272, 272, 316, 319, 408, 410, 485, 492, 552, 555, 598, 599, 616, 769, 769, 770, 770, 770, 770, 772, 772, 773, 773, 774, 774, 782, 782, 784, 784, 785, 785, 789, 789, 789, 791, 791, 795, 795, 795, 795, 799, 799, 799, 799, 800, 800, 845, 854, 854, 875, 877, 899, 904, 925, 927, 943, 949, 959, 962, 969, 970], "highest_longitudinal_frequency_at_gamma_cm-1": 978, "frequencies_at_zone_boundary_cm-1": {"A": [30, 30, 30, 30, 55, 55, 89, 89, 89, 89, 141, 141, 141, 141, 164, 164, 185, 185, 185, 185, 220, 220, 220, 220, 246, 246, 246, 246, 262, 262, 262, 262, 268, 268, 271, 271, 271, 271, 364, 364, 450, 450, 523, 523, 579, 579, 611, 611, 769, 769, 769, 769, 771, 771, 771, 771, 774, 774, 774, 774, 783, 783, 783, 783, 787, 787, 787, 787, 793, 793, 793, 793, 797, 797, 797, 797, 800, 800, 800, 800, 847, 847, 864, 864, 888, 888, 914, 914, 936, 936, 954, 954, 966, 966, 971, 971], "M": [271, 278, 278, 295, 295, 296, 302, 303, 316, 318, 319, 325, 334, 338, 338, 354, 356, 367, 368, 374, 374, 375, 375, 377, 379, 382, 401, 404, 411, 416, 425, 426, 553, 554, 564, 564, 568, 569, 589, 590, 592, 595, 614, 619, 622, 623, 627, 630, 759, 760, 763, 763, 763, 764, 764, 764, 764, 764, 768, 768, 768, 769, 769, 769, 770, 770, 771, 771, 771, 771, 772, 772, 773, 773, 784, 784, 789, 789, 793, 793, 839, 840, 842, 843, 843, 844, 853, 854, 854, 854, 859, 859, 861, 862, 864, 864], "L": [273, 273, 286, 286, 297, 297, 306, 306, 311, 311, 328, 328, 331, 331, 347, 347, 362, 362, 372, 372, 373, 373, 376, 376, 383, 383, 400, 400, 415, 415, 425, 425, 556, 556, 558, 558, 578, 578, 580, 580, 599, 599, 614, 614, 625, 625, 628, 628, 760, 760, 763, 763, 763, 763, 764, 764, 764, 764, 768, 768, 768, 768, 769, 769, 770, 770, 770, 770, 772, 772, 772, 772, 773, 773, 784, 784, 789, 789, 793, 793, 840, 840, 841, 841, 845, 845, 852, 852, 856, 856, 858, 858, 862, 862, 864, 864]}, "dispersion_cm-1": {"(ζ, 0, 0)": {"ζ = 0": [0, 0, 0, 60, 60, 60, 60, 110, 110, 115, 115, 116, 116, 162, 162, 166, 166, 203, 203, 205, 205, 217, 217, 232, 232, 236, 236, "…", 959, 962, 969, 970, 978], "ζ = 1/4*": [212, 215, 219, 221, 223, 224, 243, 245, 246, 248, 271, 274, 283, 290, 297, "…", 929, 930, 936, 937, 939], "ζ = 1/2": [271, 278, 278, 295, 295, 296, 302, 303, 316, 318, 319, 325, 334, 338, 339, 354, "…", 859, 861, 862, 863, 864]}, "(ζ, ζ, 0)": {"ζ = 0": [0, 0, 0, 60, 60, 60, 60, 110, 110, 115, 115, 116, 116, 162, 162, 166, 166, 203, 203, 205, 205, 217, 217, 232, 232, 236, 236, "…", 959, 962, 969, 970, 978], "ζ = 1/3": [329, 330, 339, 339, 351, 351, 357, 360, 360, 360, 368, 368, 380, 380, 388, 392, 444, 444, 447, 448, 448, 450, "…", 846, 846, 861, 861, 862, 862, 862, 862, 865, 865, 865, 865], "ζ = 1/2": [271, 278, 278, 295, 295, 296, 302, 303, 316, 318, 319, 325, 334, 338, 339, 354, "…", 859, 861, 862, 863, 864]}, "(0, 0, ζ)": {"ζ = 0": [0, 0, 0, 60, 60, 60, 60, 110, 110, 115, 115, 116, 116, 162, 162, 166, 166, 203, 203, 205, 205, 217, 217, 232, 232, 236, 236, "…", 959, 962, 969, 970, 972], "ζ = 1/4*": [15, 15, 28, 45, 45, 75, 75, 83, 102, 102, 129, 129, 137, 153, 153, 175, 175, 191, 195, 195, 212, 212, 227, 227, 240, 240, "…", 957, 964, 968, 971, 972], "ζ = 1/2": [30, 30, 30, 30, 55, 55, 89, 89, 89, 89, 141, 141, 141, 141, 164, 164, 185, 185, 185, 185, 220, 220, 220, 220, 246, 246, 246, 246, 262, 262, 262, 262, 268, 268, 271, 271, 271, 271, 364, 364, 450, 450, 523, 523, 579, 579, "…", 914, 914, 936, 936, 954, 954, 966, 966, 971, 971]}}, "density_of_states": {"bin_width_cm-1": 50, "percent_of_modes": [0, 0, 0, 1, 2, 6, 9, 9, 6, 4, 5, 6, 1, 0, 1, 31, 3, 11, 3, 1]}, "mean_frequency_cm-1": 602, "mean_frequency_by_element_cm-1": {"Si": 469, "C": 735}, "debye_temperature_of_the_mean_frequency_K": 1156, "widest_gap_cm-1": 112, "branch_groups": [{"branches": 48, "range_cm-1": [0, 630], "kinetic_energy_percent": {"Si": 84, "C": 16}}, {"branches": 32, "range_cm-1": [742, 817], "kinetic_energy_percent": {"C": 82, "Si": 18}}, {"branches": 16, "range_cm-1": [839, 978], "kinetic_energy_percent": {"C": 87, "Si": 13}}], "zero_point_energy_meV_per_atom": 112.0, "vibrational_free_energy_meV_per_atom": {"50 K": 112, "100 K": 112, "200 K": 110, "298 K": 104, "600 K": 58, "1000 K": -50}, "vibrational_entropy_J_per_K_mol_atoms": {"50 K": 0.1, "100 K": 0.7, "200 K": 3.9, "298 K": 8.1, "600 K": 20.2, "1000 K": 31.6}, "isochoric_heat_capacity_J_per_K_mol_atoms": {"50 K": 0.2, "100 K": 2.1, "200 K": 8.0, "298 K": 13.2, "600 K": 20.7, "1000 K": 23.3}, "isochoric_specific_heat_at_298_K_J_per_g_K": 0.66, "mean_on_site_force_constant_N_per_m": {"Si": 421, "C": 406}, "rms_displacement_along_one_axis_at_298_K_Å": {"Si": 0.049, "C": 0.054}, "rms_displacement_along_one_axis_at_0_K_Å": {"Si": 0.039, "C": 0.047}, "rms_displacement_by_axis_at_298_K_Å": {"Si": {"c": 0.049, "perpendicular to c": 0.049}, "C": {"c": 0.054, "perpendicular to c": 0.054}}}, "measured": ["Measured on SiC (3C, F-43m): Debye temperature 1200 K.", "Measured on SiC (3C, F-43m): Debye temperature 1200 K (300 K).", "Measured on SiC (3C, F-43m): Debye temperature 1200 K (quoted as acoustic-phonon Debye temperature, approximate).", "Measured on SiC (phase not stated): heat capacity 26.8 J/(mol K) (ceramic, 298 K, hot-pressed).", "Measured on SiC (phase not stated): heat capacity 27 J/(mol K) (300 K).", "Measured on SiC (hexagonal, P63mc): heat capacity 26.7 J/(mol K), or 13.3 J/(K·mol of atoms) (298 K).", "Measured on SiC (3-layer polytype, F-43m): highest zone-centre phonon 795 cm⁻¹ (Raman).", "Measured on SiC (phase not stated): standard entropy 16.61 J/(mol K) (298.15 K).", "Measured on SiC (hexagonal, P63mc): standard entropy 16 J/(mol K).", "Measured on SiC (α, P63mc): standard entropy 16.6 J/(mol K) (298 K).", "Measured on SiC (cubic, F-43m): zone-centre LO phonon 975 cm⁻¹ (CVD material with residual strain, Raman spectroscopy).", "Measured on SiC (phase not stated): zone-centre LO phonon 29.15 THz, or 972.3 cm⁻¹.", "Measured on SiC (zincblende, F-43m): zone-centre LO phonon 962 cm⁻¹ (298 K)."], "ground_state": {"method": "r²SCAN", "program": "dft", "energy_above_hull_meV_per_atom": 0, "magnetic_order": "none"}, "notes_on_the_results": {"notes": ["For the interpolation, each force constant, apart from the dipoles' part, which is summed by Ewald's method, is shared among its pair's periodic images, with weights that fall as the seventh power of their distance, and the shares are then adjusted to meet Born and Huang's conditions of rotational invariance and zero stress. That leaves the modes at the superlattice's own wavevectors as they were calculated.", "The zone's boundary is listed only where a wave doubles the cell. The softest mode there has 70% of its kinetic energy on Si and 30% on C, and moves the atoms mostly perpendicular to c.", "The dispersion's lines are in the reciprocal axes of the conventional cell, and run from Γ up to the wave that doubles the primitive cell. A point with * is interpolated, which is least sure for the lowest branches, and can make a real mode imaginary, or an imaginary one real. At ζ = 0 the longitudinal modes have their shift for that direction. Only the lowest and the highest modes are listed, and … stands for the rest.", "The remaining notes are on the crystal's structure and ground state.", "One structure of this formula that might lie lower, SiC (a second form in space group R3m, with 98 atoms in its primitive cell), went uncalculated, so the energy above the hull may be too low."]}, "run_times": {"this_property": ["r²SCAN single point, 187 runs: from 17 s (32 atoms, 216 k-points) to 6.0 min (192 atoms, 36 k-points) on 16 vCPUs (AMD EPYC), summing to 5.2 h.", "r²SCAN DFPT permittivity and Born charges with their ground state (32 atoms, 64 k-points, further k-points of its own for the field's response): 43 s on 16 vCPUs (AMD EPYC).", "phonopy, phonon spectrum and thermal properties from given force constants (32 atoms): 8 s on 4 vCPUs (AMD EPYC).", "phonopy, phonon spectrum and thermal properties from given force constants (32 atoms): 2.1 min on 1 vCPU (Intel Xeon).", "phonopy, phonon density of states from given force constants (32 atoms): 26 s on 1 vCPU (Intel Xeon).", "phonopy, phonon dispersion from given force constants (32 atoms): 2 s on 1 vCPU (Intel Xeon).", "Together these used 83 vCPU-hours."]}}